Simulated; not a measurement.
{"material": "ZrO2 with Ce on 6.25% of the cation sites, with the dopants in quasi-random arrangement 2, stress-free", "series": ["ZrO2 with 2 Ce on cation sites, in a cell of 32 formula units, stress-free: the dopants' arrangement changes", "ZrO2 with 2 X on cation sites, in a cell of 32 formula units, with the dopants in quasi-random arrangement 2, stress-free: the element X changes", "ZrO2 with n Ce on cation sites, in a cell of 32 formula units, with the dopants in quasi-random arrangement 2, stress-free: the number n changes"], "method": "Plane-wave PAW DFT in our DFT code, with static nuclei, in a neutral periodic cell of 32 formula units, Zr30Ce2O64. Structures were searched with the learned potential PET-MAD, which also proposed the steps, and relaxed on r²SCAN+rVV10's forces at the k-point (¼, ¼, ¼). Values in r²SCAN, PBEsol and LDA are each relaxed again in that functional, on its own lattice, and HSE06's are single points on the r²SCAN+rVV10 structures. Energies, gaps and charges are taken on four k-points that include Γ, after a search for lower electronic states, which also tries spin in the main method, and in the others if the gap is narrow. A gap is between the last filled and the first empty level there, a defect's included. The smooth cutoff is centred at 570 eV, or 510 eV in HSE06. The cell's edges are free and its angles held, but for the monoclinic phase's own. The polar phase's long axis is a, its polar and spacer layers alternate along b, and its polar axis is c. Space groups are those of the pure oxides. Each phase was tested for a plateau by relaxing its atoms further, towards 0.001 eV/Å, and then its cell if they moved, and any fall of over 0.5 meV per formula unit was kept. The cations are in one fixed quasi-random arrangement. Coordinations are Hoppe's effective ones, with their weighted bond lengths. The search for the tetragonal phase leans against forms in which Hf and Zr lose their eighth bond, and of two searches for a sevenfold phase, one that keeps it whole is preferred to one that half collapses. Two cells' levels are lined up by the mean electrostatic potential at their O atoms. There is no vibrational, surface or interface energy.", "known_errors": ["The checks against measurements give mean differences, for r²SCAN+rVV10 unless another method is named. Our marks were set beforehand. A value's is in brackets, and changes between compositions or stresses have to be within 50% of their size, with 80% going the right way.", "The polar phase's lattice constants, against measured ones of HfO2 with Ce, Y or Zr and of ZrO2: 0.6% off on 16 values (mark 1%). This met our marks.", "The HSE06 gap, against a film of Hf0.5Zr0.5O2: 6% too high on 1 value (mark 10%). This met our marks.", "The tetragonal phase's energy over the monoclinic's at 0 K, against the heats of that change in hot HfO2 and ZrO2: 28% too high on 2 values (mark 30%); the change is 98% off. This missed our marks.", "Whether the dopants with which one lab found a high remanent polarisation (Y, La, Sr, Ba, Nd, Sm and Er) favour polar over monoclinic HfO2, at 6.25%, more than those with a low one (Al, Ga, In, Mg, Co and Ni): 42 of 42 pairs go the right way. This met our marks. The order within either group wasn't tested.", "Which way HfO2's phases move with more Y, Sr, Ba, Mg or Ce, against experiment: 5 of 6 go the right way. This met our marks. The wrong one is Mg's.", "Other dopants weren't checked, nor the effects of vacancies or strain.", "VASP's r²SCAN+rVV10 differs by 6% on 23 energies (of 36 meV per formula unit on average).", "In undoped crystals, on 33 energies (of 47 meV per formula unit on average), the differences from the RPA are 6% for r²SCAN+rVV10, 33% for r²SCAN, 13% for PBEsol, 35% for LDA and 50% for HSE06.", "A doped cell's stress-free phases are searched twice, the second time harder. So a lower form may remain.", "Another quasi-random arrangement of the dopants changed 84 energies between phases by 24% on average, and 28 meV per formula unit at most."], "energy_over_the_polar_phase_meV_per_formula_unit": {"monoclinic (P2₁/c)": {"r²SCAN+rVV10": -21.1, "r²SCAN": -37.5, "PBEsol": -40.0, "LDA": -25.8, "HSE06": -49.9, "methods_agree_on_the_sign": "yes"}, "antipolar orthorhombic (Pbca)": {"r²SCAN+rVV10": -11.1, "r²SCAN": -7.2, "PBEsol": -8.4, "LDA": -10.2, "HSE06": -4.4, "methods_agree_on_the_sign": "yes"}, "tetragonal (P4₂/nmc)": {"r²SCAN+rVV10": 19.0, "r²SCAN": 23.6, "PBEsol": 16.8, "LDA": -1.0, "HSE06": 24.8, "methods_agree_on_the_sign": "too close to tell"}}, "lowest_of_these": {"r²SCAN+rVV10": "monoclinic", "r²SCAN": "monoclinic", "PBEsol": "monoclinic", "LDA": "monoclinic", "HSE06": "monoclinic"}, "changes": {"from": "ZrO2 with Ce on 6.25% of the cation sites, stress-free", "the polar phase's own energy, in meV per formula unit": {"r²SCAN+rVV10": -0.2, "r²SCAN": -0.1, "PBEsol": -0.2, "LDA": -0.2, "HSE06": -0.2, "methods_agree_on_the_sign": "too close to tell"}, "the monoclinic (P2₁/c) phase's energy over the polar phase's, in meV per formula unit": {"r²SCAN+rVV10": -0.8, "r²SCAN": -0.7, "PBEsol": -0.6, "LDA": -0.7, "HSE06": -0.4, "methods_agree_on_the_sign": "too close to tell"}, "the antipolar orthorhombic (Pbca) phase's energy over the polar phase's, in meV per formula unit": {"r²SCAN+rVV10": -1.4, "r²SCAN": -1.4, "PBEsol": -1.2, "LDA": -1.1, "HSE06": -1.1, "methods_agree_on_the_sign": "too close to tell"}, "the tetragonal (P4₂/nmc) phase's energy over the polar phase's, in meV per formula unit": {"r²SCAN+rVV10": 2.6, "r²SCAN": 2.5, "PBEsol": 2.6, "LDA": 2.9, "HSE06": 2.3, "methods_agree_on_the_sign": "yes"}, "the polar phase's gap, in eV": {"r²SCAN+rVV10": -0.04, "r²SCAN": -0.03, "PBEsol": -0.04, "LDA": -0.03, "HSE06": -0.07, "methods_agree_on_the_sign": "too close to tell"}, "the polar phase's last filled and first empty levels, in eV": {"HSE06": [0.0, -0.06]}}, "phases": {"polar orthorhombic (Pca2₁)": {"search": "PET-MAD relaxed 51 starts, of which 51 kept this phase, and r²SCAN+rVV10 refined 2.", "r²SCAN+rVV10": {"a_b_c_A": [5.289, 5.087, 5.109], "volume_per_cation_site_A3": 34.37, "by_element": {"Ce": {"coordination": 6.7, "bond_A": 2.265, "bader_charge_e": 2.41}, "Zr": {"coordination": 6.7, "bond_A": 2.149, "bader_charge_e": 2.69}, "O": {"coordination": 3.4, "bond_A": 2.153, "bader_charge_e": -1.34}}, "mean_anion_shifts_from_fluorite_A": {"tetragonal_along_a": 0.353, "polar_along_c": 0.279, "antipolar_along_c": 0.275}, "rms_shift_from_the_pure_phase_A": 0.07}, "r²SCAN": {"a_b_c_A": [5.305, 5.098, 5.124]}, "PBEsol": {"a_b_c_A": [5.274, 5.077, 5.098]}, "LDA": {"a_b_c_A": [5.229, 5.043, 5.059]}, "gap_eV": {"r²SCAN+rVV10": 2.34, "r²SCAN": 2.3, "PBEsol": 2.06, "LDA": 2.12, "HSE06": 3.92}}, "monoclinic (P2₁/c)": {"search": "PET-MAD relaxed 51 starts, of which 51 kept this phase, and r²SCAN+rVV10 refined 2.", "r²SCAN+rVV10": {"a_b_c_A": [5.311, 5.155, 5.252], "angles_deg": [90.0, 90.0, 99.0], "volume_per_cation_site_A3": 35.51, "by_element": {"Ce": {"coordination": 6.7, "bond_A": 2.253, "bader_charge_e": 2.41}, "Zr": {"coordination": 6.7, "bond_A": 2.145, "bader_charge_e": 2.68}, "O": {"coordination": 3.4, "bond_A": 2.151, "bader_charge_e": -1.33}}}, "r²SCAN": {"a_b_c_A": [5.36, 5.184, 5.24], "angles_deg": [90.0, 90.0, 99.3]}, "PBEsol": {"a_b_c_A": [5.322, 5.158, 5.227], "angles_deg": [90.0, 90.0, 99.5]}, "LDA": {"a_b_c_A": [5.261, 5.114, 5.2], "angles_deg": [90.0, 90.0, 99.3]}, "gap_eV": {"r²SCAN+rVV10": 2.42, "r²SCAN": 2.37, "PBEsol": 2.14, "LDA": 2.21, "HSE06": 3.99}, "last_filled_and_first_empty_levels'_shifts_from_the_polar_phase_eV": {"HSE06": [-0.02, 0.04]}}, "antipolar orthorhombic (Pbca)": {"search": "PET-MAD relaxed 51 starts, of which 51 kept this phase, and r²SCAN+rVV10 refined 2.", "r²SCAN+rVV10": {"a_b_c_A": [5.28, 5.06, 5.108], "volume_per_cation_site_A3": 34.11, "by_element": {"Ce": {"coordination": 6.8, "bond_A": 2.266, "bader_charge_e": 2.41}, "Zr": {"coordination": 6.8, "bond_A": 2.152, "bader_charge_e": 2.69}, "O": {"coordination": 3.4, "bond_A": 2.155, "bader_charge_e": -1.34}}}, "r²SCAN": {"a_b_c_A": [5.289, 5.073, 5.123]}, "PBEsol": {"a_b_c_A": [5.267, 5.05, 5.096]}, "LDA": {"a_b_c_A": [5.229, 5.015, 5.056]}, "gap_eV": {"r²SCAN+rVV10": 2.44, "r²SCAN": 2.39, "PBEsol": 2.16, "LDA": 2.24, "HSE06": 4.03}, "last_filled_and_first_empty_levels'_shifts_from_the_polar_phase_eV": {"HSE06": [-0.12, -0.01]}}, "tetragonal (P4₂/nmc)": {"search": "PET-MAD relaxed 51 starts, of which 51 kept this phase, and r²SCAN+rVV10 refined 2.", "r²SCAN+rVV10": {"a_b_c_A": [5.219, 5.103, 5.103], "volume_per_cation_site_A3": 33.97, "by_element": {"Ce": {"coordination": 7.4, "bond_A": 2.282, "bader_charge_e": 2.41}, "Zr": {"coordination": 6.7, "bond_A": 2.16, "bader_charge_e": 2.7}, "O": {"coordination": 3.4, "bond_A": 2.166, "bader_charge_e": -1.34}}, "rms_shift_from_the_pure_phase_A": 0.05, "share_of_Hf_and_Zr_with_eight_bonds_of_those_that_vacancies_allow": 1}, "r²SCAN": {"a_b_c_A": [5.246, 5.114, 5.114]}, "PBEsol": {"a_b_c_A": [5.194, 5.09, 5.09]}, "LDA": {"a_b_c_A": [5.127, 5.052, 5.052]}, "gap_eV": {"r²SCAN+rVV10": 2.72, "r²SCAN": 2.66, "PBEsol": 2.42, "LDA": 2.5, "HSE06": 4.26}, "last_filled_and_first_empty_levels'_shifts_from_the_polar_phase_eV": {"HSE06": [-0.18, 0.15]}}, "non-polar orthorhombic (Pbcn)": {"search": "PET-MAD relaxed 51 starts, of which 51 kept this phase, and r²SCAN+rVV10 refined 2.", "not_found": "In r²SCAN+rVV10 it relaxed to a structure nearer to the tetragonal phase. It ended 0.05 Å rms from the pure tetragonal phase, with 0 atoms over 0.7 Å from its sites, and 2% of the way to the antipolar phase. That end lies at +19.0 meV per formula unit from the polar phase."}}, "r²SCAN+rVV10_structure_of_the_polar_phase": {"cell_A": [[10.578, 0.0, 0.0], [0.0, 10.175, 0.0], [0.0, 0.0, 10.219]], "fractional_positions": {"Ce": "0.0102 0.0014 0.0051; 0.9907 0.2515 0.2575", "Zr": "0.0149 0.0047 0.5029; 0.9847 0.2419 0.7505; 0.0149 0.5116 0.9950; 0.0172 0.5112 0.5014; 0.9841 0.7386 0.2509; 0.9837 0.7385 0.7454; 0.2400 0.0057 0.2543; 0.2352 0.0091 0.7487; 0.2661 0.2413 0.9982; 0.2654 0.2406 0.5005; 0.2367 0.5124 0.2467; 0.2354 0.5072 0.7506; 0.2683 0.7405 0.9977; 0.2675 0.7412 0.5009; 0.5155 0.0087 0.0002; 0.5160 0.0078 0.4995; 0.4841 0.2432 0.2496; 0.4842 0.2406 0.7499; 0.5145 0.5077 0.9990; 0.5148 0.5079 0.4992; 0.4854 0.7428 0.2491; 0.4853 0.7417 0.7492; 0.7337 0.0107 0.2493; 0.7344 0.0075 0.7497; 0.7627 0.2439 0.9990; 0.7622 0.2414 0.5041; 0.7317 0.5111 0.2498; 0.7327 0.5070 0.7486; 0.7637 0.7388 0.9977; 0.7641 0.7417 0.4996", "O": "0.1442 0.1396 0.1273; 0.1214 0.1353 0.3825; 0.1338 0.1430 0.6263; 0.1209 0.1491 0.8728; 0.0695 0.4242 0.1729; 0.1749 0.4011 0.4194; 0.0669 0.4103 0.6796; 0.1843 0.4112 0.9292; 0.1351 0.6509 0.1229; 0.1176 0.6426 0.3746; 0.1354 0.6419 0.6236; 0.1161 0.6433 0.8716; 0.0724 0.9078 0.1969; 0.1863 0.9076 0.4371; 0.0661 0.9086 0.6824; 0.1878 0.9050 0.9247; 0.3874 0.1075 0.1262; 0.3679 0.1074 0.3769; 0.3846 0.1059 0.6255; 0.3663 0.1049 0.8756; 0.3161 0.3423 0.1784; 0.4298 0.3423 0.4290; 0.3159 0.3401 0.6784; 0.4325 0.3409 0.9276; 0.3848 0.6071 0.1249; 0.3660 0.6066 0.3754; 0.3851 0.6057 0.6257; 0.3667 0.6058 0.8749; 0.3205 0.8414 0.1771; 0.4334 0.8418 0.4269; 0.3184 0.8401 0.6798; 0.4366 0.8397 0.9293; 0.6320 0.1464 0.1259; 0.6148 0.1439 0.3762; 0.6334 0.1418 0.6267; 0.6133 0.1429 0.8757; 0.5642 0.4115 0.1789; 0.6804 0.4084 0.4282; 0.5656 0.4072 0.6773; 0.6802 0.4100 0.9282; 0.6334 0.6452 0.1254; 0.6147 0.6443 0.3757; 0.6340 0.6426 0.6250; 0.6153 0.6432 0.8751; 0.5697 0.9092 0.1790; 0.6829 0.9082 0.4281; 0.5674 0.9080 0.6778; 0.6853 0.9099 0.9292; 0.8728 0.1109 0.1279; 0.8633 0.1044 0.3814; 0.8847 0.1057 0.6272; 0.8597 0.1131 0.8718; 0.8127 0.3497 0.1750; 0.9259 0.3447 0.4454; 0.8137 0.3384 0.6852; 0.9348 0.3401 0.9327; 0.8832 0.6094 0.1226; 0.8654 0.6063 0.3737; 0.8831 0.6050 0.6232; 0.8641 0.6017 0.8723; 0.8236 0.8472 0.1723; 0.9336 0.8373 0.4316; 0.8164 0.8404 0.6771; 0.9299 0.8285 0.9212"}}, "run_times": ["one phase's search with PET-MAD, and its r²SCAN+rVV10 relaxations in our DFT code, 5 runs (96 atoms): 172 to 289 s each on 4 vCPUs (AMD EPYC).", "one phase's search with PET-MAD, and its r²SCAN+rVV10 relaxations in our DFT code, 5 runs (96 atoms): 185 to 545 s each on 8 vCPUs (Intel Xeon).", "tighter r²SCAN+rVV10 relaxations of the phases in our DFT code, 4 runs (96 atoms): 59 to 81 s each on 8 vCPUs (AMD EPYC, Intel Xeon).", "r²SCAN+rVV10 single points in our DFT code, with a search for lower electronic states and Bader charges (96 atoms): 1,037 s on 8 vCPUs (AMD EPYC).", "the phases, bands and saddle relaxed again in r²SCAN, in our DFT code, with steps from PET-MAD (96 atoms): 1,045 s on 8 vCPUs (AMD EPYC).", "tighter r²SCAN relaxations of the phases in our DFT code (96 atoms): 176 s on 8 vCPUs (AMD EPYC).", "r²SCAN single points in our DFT code, with a search for lower electronic states (96 atoms): 653 s on 8 vCPUs (AMD EPYC).", "the phases, bands and saddle relaxed again in PBEsol, in our DFT code, with steps from PET-MAD (96 atoms): 766 s on 8 vCPUs (AMD EPYC).", "tighter PBEsol relaxations of the phases in our DFT code (96 atoms): 637 s on 8 vCPUs (Intel Xeon).", "PBEsol single points in our DFT code, with a search for lower electronic states (96 atoms): 1,081 s on 8 vCPUs (Intel Xeon).", "the phases, bands and saddle relaxed again in LDA, in our DFT code, with steps from PET-MAD (96 atoms): 2,991 s on 8 vCPUs (Intel Xeon).", "tighter LDA relaxations of the phases in our DFT code (96 atoms): 93 s on 8 vCPUs (Intel Xeon).", "LDA single points in our DFT code, with a search for lower electronic states (96 atoms): 392 s on 8 vCPUs (Intel Xeon).", "HSE06 single points in our DFT code, with a search for lower electronic states (96 atoms): 2,404 s on 16 vCPUs (AMD EPYC)."]}